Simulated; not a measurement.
{"formula": "LaPdBN", "space_group": "P4/nmm", "property": "plasma frequency and Fermi velocity", "method": {"name": "r²SCAN", "program": "The DFT code and BoltzTraP2 26.3.1", "known_error": "In our tests on 28 metals, its plasma frequencies missed the measured ones by 13% in the median and were mostly too high, most of all in the magnets Fe and FeSn, at 1.7 and 2.6 times the measured."}, "notes": ["BoltzTraP2 interpolated the bands from 405 irreducible k-points. The sums over the Fermi surface are at 300 K, without spin–orbit coupling. The plasma frequency is Drude's, unscreened. All electrons are taken to have one mean free path λ, which isn't calculated. Correlations that make electrons heavier are left out."], "structure": {"origin_choice": 2, "cell": {"a": 3.851, "c": 7.814}, "sites": [["La", "2c", 0.25, 0.25, 0.3334], ["Pd", "2a", 0.75, 0.25, 0], ["B", "2c", 0.25, 0.25, 0.8353], ["N", "2c", 0.25, 0.25, 0.6547]], "relaxed_in": "r²SCAN", "starting_structure": "a calculated one from the Alexandria database"}, "values": {"plasma_frequency_eV": 4.66, "rms_fermi_velocity_1e5_m_per_s": 5.62, "resistivity_times_mean_free_path_1e-16_ohm_m2": 13.3, "lowest_plasma_frequency_eV": 4.52, "highest_plasma_frequency_eV": 4.73, "resistivity_times_mean_free_path_along_best_axis_1e-16_ohm_m2": 12.5, "resistivity_times_mean_free_path_along_worst_axis_1e-16_ohm_m2": 15.2}, "ground_state": {"method": "r²SCAN", "program": "dft", "energy_above_hull_meV_per_atom": 50, "magnetic_order": "none"}, "notes_on_the_results": {"notes": ["The plasma frequency is 4.73 eV in the ab plane and 4.52 along c, with a root mean square of 4.66. On their own k-mesh, these sums have 0.38 states per eV and atom at the Fermi level.", "The resistivity times λ is 12.5 × 10⁻¹⁶ Ω m² in the ab plane and 15.2 along c, with a harmonic mean of 13.3."]}, "run_times": {"this_property": ["r²SCAN single point with band energies, 2 runs (8 atoms, 384 k-points): 18 s (bands at 72 k-points) and 24 s (bands at 175 k-points) on 4 vCPUs (Intel Xeon).", "r²SCAN single point with band energies, 3 runs (8 atoms, 384 k-points): from 8 s (bands at 320 k-points) to 13 s (bands at 405 k-points) on 16 vCPUs, summing to 32 s.", "BoltzTraP2, band interpolation and Boltzmann transport, 3 runs (8 atoms, 5 bands): from 4 s (72 irreducible k-points) to 6 s (405 irreducible k-points) on 4 vCPUs (AMD EPYC), summing to 15 s.", "Together these used 12 vCPU-minutes."]}}